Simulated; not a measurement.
{"formula": "K4ReO4", "space_group": "C2/m", "property": "magnetic ordering temperature, exchange couplings and magnons", "method": {"name": "r²SCAN fit to collinear orders' energies, with a classical Monte Carlo", "program": "The DFT code and UppASD 6.0.2", "known_error": "On insulators in our tests, it came within a quarter of the measured ordering temperature for 8 of 17, and was mostly too high."}, "notes": ["These values belong to the calculated collinear order, which may well not be the real one, and another order would have others.", "The couplings are from the energies of collinear orders, with the relaxed crystal held. 20 runs were made, in cells of up to 36 atoms. The k-meshes have 30 to 64 points.", "The model leaves out anisotropy, which can hold a collinear order against a small gain.", "The Curie–Weiss temperature is much rougher than an ordering temperature, and can have the wrong sign where couplings compete.", "A coupling's neighbours are the number of such pairs that an atom of its first site has, on average.", "With the same couplings, quantum spins S would have mean-field and Curie–Weiss temperatures (S + 1)/S times as large as these classical ones.", "The values leave out spin–orbit coupling.", "The remaining notes are on the crystal's structure and ground state.", "The magnetic orders were compared without spin–orbit coupling, which is strong on Re, and can change which is lowest.", "r²SCAN can choose the wrong magnetic order, or give one to a crystal that really has none."], "caution": "Some of these results are doubtful; see the notes after them.", "values": {"neel_temperature_K": null, "mean_field_temperature_K": null, "curie_weiss_temperature_K": -8.9, "model_keeps_the_order": false, "magnon_bandwidth_meV": null, "mean_spins_with_what_they_induce_μB": {"Re": 1.0}, "chief_couplings": [{"pair": "Re–Re", "distance_Å": 5.64, "neighbours": 4, "spins": "half opposed", "J_meV": -0.11}, {"pair": "Re–Re", "distance_Å": 6.24, "neighbours": 2, "spins": "opposed", "J_meV": -0.33}, {"pair": "Re–Re", "distance_Å": 6.25, "neighbours": 2, "spins": "opposed", "J_meV": -0.66}, {"pair": "Re–Re", "distance_Å": 7.33, "neighbours": 4, "spins": "half opposed", "J_meV": 0.04}, {"pair": "Re–Re", "distance_Å": 8.83, "neighbours": 4, "spins": "parallel", "J_meV": -0.01}, {"pair": "Re–Re", "distance_Å": 9.37, "neighbours": 4, "spins": "half opposed", "J_meV": 0.0}]}, "structure": {"cell": {"a": 9.398, "b": 6.255, "c": 6.236, "beta": 106.91}, "sites": [["K", "4i", 0.195, 0, 0.5821], ["K", "4i", 0.3802, 0, 0.1343], ["Re", "2a", 0, 0, 0], ["O", "8j", 0.1098, 0.2095, 0.1979]], "relaxed_in": "r²SCAN", "starting_structure": "a calculated one, made by putting other elements into a structure from the Materials Project or the Crystallography Open Database and relaxing it with the learned potential PET-OMat"}, "ground_state": {"method": "r²SCAN", "program": "dft", "energy_above_hull_meV_per_atom": 32, "magnetic_order": "antiferromagnetic"}, "notes_on_the_results": {"notes": ["They are fitted to E = −Σ J e·e over pairs of unit vectors, so a positive J favours parallel spins. There are 7 couplings, out to 9.4 Å, which take in those of longer bonds. Of the couplings, 1 is too small to tell from none, and taken as none. The fit misses the energies by 0.00 meV per spin, where those energies span 2.1 meV per spin.", "All of one atom's couplings add up to: Re +1.93 meV. In such a sum each counts as positive where it favours this order. In the model, parallel spins lie 2.1 meV per spin above this order, with the structure held.", "Cooled in UppASD, the model ends in a spiral or canted state, 0.02 meV per spin below this order. That gain is 1.8% of the cooled state's energy. In that state the Re–Re pairs at 5.64 Å that are parallel in this order have a mean cosine of −0.14, and the Re–Re pairs at 5.64 Å that are opposed in this order have a mean cosine of −0.11.", "In a classical Monte Carlo (UppASD) the cooled state orders at 3.7 K, against 7.5 K in mean field. Since that state isn't the collinear order that was calculated, neither of its temperatures is given as a value.", "The remaining notes are on the crystal's structure and ground state.", "Without a U, the gap in r²SCAN of a compound with moments on an open d shell can be several times too narrow."]}, "run_times": {"this_property": ["r²SCAN single point, 20 runs (spin-polarised): from 9 s (18 atoms, 60 k-points) to 67 s (36 atoms, 36 k-points) on 16 vCPUs, summing to 9.7 min.", "UppASD, classical Heisenberg Monte Carlo temperature scan with the model's ground state (2 spins and 20 couplings per cell, supercells of some thousands of spins): 1.9 min on 16 vCPUs (Intel Xeon).", "Together these used 3.1 vCPU-hours."]}}